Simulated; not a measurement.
{"formula": "Y6RhO12", "space_group": "R-3", "property": "refractive index and optical absorption", "method": {"name": "r²SCAN by independent particles, moved to HSE06's gap, without excitons, local fields, phonons or spin–orbit coupling", "program": "dft", "known_error": "We have no test on magnets, and in our tests on 54 other crystals with direct gaps over 1.2 eV, it missed the refractive index measured below the gap by 3% on average."}, "notes": ["The onsets share the error of HSE06's gap. In our one test on a magnet of a 4d or 5d metal HSE06's gap was about 2 eV wider than the measured one, and in 44 magnetic insulators of 3d metals it missed by 0.7 eV on average.", "The remaining notes are on the crystal's structure and ground state.", "r²SCAN can choose the wrong magnetic order, or give one to a crystal that really has none."], "caution": "Some of these results are doubtful; see the notes after them.", "values": {"refractive_index_at_long_wavelengths": 2.56, "electronic_permittivity": 6.55, "refractive_index_at_589_nm": 2.68, "refractive_index_at_589_nm_by_polarisation": {"across c": 2.9, "along c": 2.22}, "birefringence_at_long_wavelengths": 0.021, "birefringence_at_589_nm": 0.797, "abbe_number": null, "onset_of_direct_absorption_at_1_per_μm_eV": 1.44, "onset_above_band_gap_eV": 0.03, "onset_of_direct_absorption_at_10_per_μm_eV": 1.47, "direct_absorption_at_589_nm_per_μm": 34, "efficiency_of_an_ideal_solar_cell_0.5_μm_thick_by_direct_absorption_percent": 31.9}, "structure": {"cell": {"a": 9.731, "c": 9.332}, "sites": [["Y", "18f", 0.0438, 0.2559, 0.6445], ["Rh", "3a", 0, 0, 0], ["O", "18f", 0.0331, 0.2243, 0.4013], ["O", "18f", 0.0426, 0.1868, 0.8892]], "relaxed_in": "r²SCAN", "starting_structure": "a calculated one from the Alexandria database"}, "ground_state": {"method": "r²SCAN", "program": "dft", "energy_above_hull_meV_per_atom": 30, "magnetic_order": "antiferromagnetic"}, "notes_on_the_results": {"notes": ["Every transition is moved up by 0.76 eV, which makes the least direct gap 1.44 eV, as in HSE06. The band gap in HSE06 is 1.41 eV, and without phonons nothing is absorbed between the two.", "The transition across r²SCAN's least direct gap is weak: its Kane energy 2|p|²/m is 0.05 eV, as a mean over polarisations (0.06 across c and 0.03 along c). No transition at that point up to 3.0 eV higher has a mean Kane energy of 1 eV. But absorption is strong just above that gap, so the transition across the least direct gap doesn't describe the edge.", "Up to 8 eV, the mean ε₂, smoothed, has peaks of 7.7 at 2.1 eV and 3.3 at 5.0 eV.", "Light of 589 nm lies above the direct gap, so the index there is the real part of a complex one, which we haven't tested and which can change fast with the wavelength. The mean index doesn't rise from 656 nm to 486, where it is 3.04 and 1.29, so it has no Abbe number.", "Sunlight (AM1.5G) offers 32.7 mA/cm² above the band gap of 1.41 eV, of which a film 500 nm thick on a mirror, with no reflection at its front, absorbs 31.3. With only the radiative loss of a perfect absorber with that gap, a film's efficiency would be 31.9%. That is as uncertain as the absorption near the edge.", "The shift exceeds the gap that it corrects, so the strength of the absorption near the edge is uncertain. Where that absorption is strong, the index is uncertain too, even at long wavelengths. In a magnet one shift for all transitions is crude, and those within an ion's own shell, which colour many such crystals, are missing.", "The order of its spins splits polarisations that the given structure makes alike, so the spread of the onsets is unsure, and the birefringence may owe something to that order.", "The remaining notes are on the crystal's structure and ground state.", "Without a U, the gap in r²SCAN of a compound with moments on an open d shell can be several times too narrow.", "The ground state leaves out spin–orbit coupling, which is strong on Rh, and can change or remove the moments, and with them the order and any gap."]}, "run_times": {"this_property": ["HSE06 single point with band energies (38 atoms, 18 k-points, bands at 10 k-points, spin-polarised): 1.9 min on 32 vCPUs (AMD EPYC).", "r²SCAN single point with independent-particle optics, 2 runs (38 atoms, 80 k-points, spin-polarised): 1.8 min (1 k-point for the optics, 118 empty bands) and 2.4 h (181 empty bands) on 16 vCPUs (AMD EPYC).", "Together these used 40 vCPU-hours."]}}